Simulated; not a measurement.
{"formula": "Ti3Te2Se2", "space_group": "C2/m", "property": "magnetic ground state among collinear orders", "method": {"name": "r²SCAN", "program": "dft", "known_error": "On metals with no moment on V to Ni or in an f shell in our tests, it told rightly whether a magnet has a net moment or is an antiferromagnet in 4 of 7, gave moments to 7 of 18 that have no magnetic order, and made weak magnets' moments several times too large. Its competing phases and elements may have used any of our builds. Put on one zero, their energies agreed within 0.13 meV per atom in nine of ten, but about one magnetic run in fifty ended in another state."}, "notes": ["The moments are spins alone, and a site's is that within a sphere whose radius is about 0.4 of its atom's shortest bond.", "A label such as Ti1 counts that element's sites, in the structure's order.", "The values with spin–orbit coupling rest on a further run, with no atom moved and the spins started along c. All the others leave it out.", "Without a U, r²SCAN can turn an insulating sulfide or selenide with moments into a metal, as r²SCAN did GaV₄S₈ in our tests, though most such metals had no gap in HSE06 either.", "r²SCAN can give a metal moments that are too large, or that the real one lacks, and can choose the wrong order."], "caution": "Some of these results are doubtful; see the notes after them.", "values": {"magnetic_order": "ferrimagnetic", "kind_of_order_is_decided_in_this_method": true, "net_moment_μB_per_formula_unit": 0.98, "magnetisation_T": 0.072, "site_moments_μB": {"Ti1": -0.77, "Ti2": 0.76}, "spin_polarisation_at_fermi_level_percent": -19, "with_spin_orbit": {"sizes_of_spin_moments_μB": {"Ti": 0.76}, "net_spin_moment_μB_per_formula_unit": 0.95}, "without_it_on_the_same_k_points": {"sizes_of_spin_moments_μB": {"Ti": 0.76}, "net_spin_moment_μB_per_formula_unit": 0.95}, "list_of_orders": [{"order": "the ground state's order (spins opposed in all of the Ti1–Ti2 pairs at 3.17 Å, none of the Ti2–Ti2 pairs at 3.19 Å, none at 4.62 Å, all of the Ti1–Ti2 pairs at 5.31 Å and none of the Ti2–Ti2 pairs at 6.22 Å)", "energy_meV_per_magnetic_atom": 0}, {"order": "spins opposed in all of the Ti1–Ti2 pairs at 3.17 Å, none of the Ti2–Ti2 pairs at 3.19 Å, all at 4.62 Å, none of the Ti1–Ti2 pairs at 5.31 Å and 1/3 of the Ti2–Ti2 pairs at 6.22 Å", "energy_meV_per_magnetic_atom": 5.4}, {"order": "spins opposed in all of the Ti1–Ti2 pairs at 3.17 Å, half of the Ti2–Ti2 pairs at 3.19 Å, half at 4.62 Å, half of the Ti1–Ti2 pairs at 5.31 Å and 2/3 of the Ti2–Ti2 pairs at 6.22 Å (0.6 μB on Ti)", "energy_meV_per_magnetic_atom": 29}]}, "structure": {"cell": {"a": 13.972, "b": 3.782, "c": 6.778, "beta": 117.04}, "sites": [["Ti", "2a", 0, 0, 0], ["Ti", "4i", 0.2538, 0, 0.1929], ["Te", "4i", 0.3666, 0, 0.6886], ["Se", "4i", 0.1168, 0, 0.7886]], "relaxed_in": "r²SCAN", "starting_structure": "a calculated one from the Materials Project"}, "ground_state": {"method": "r²SCAN", "program": "dft", "energy_above_hull_meV_per_atom": 0}, "notes_on_the_results": {"notes": ["By their coarse meshes of k-points, the list's energies can be several meV off.", "The polarisation is averaged over about 0.1 eV, and is negative since it favours the minority spin.", "Spins are opposed in all of the Ti1–Ti2 pairs at 3.17 Å and in none of the Ti2–Ti2 pairs at 3.19 Å.", "This is the lowest state found from 14 collinear starts. The list's distances and energies, per Ti, are from rougher runs with fewer k-points, on the structure relaxed from parallel spins. Some spins of a parallel start turned over by themselves, so there is no relaxed parallel state to compare with. The list leaves out further states, from +29 up."]}}